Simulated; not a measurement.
{"formula": "Ca4Mg", "space_group": "I4/m", "property": "electric field gradients and quadrupole couplings", "method": {"name": "r²SCAN", "program": "dft", "known_error": "In our tests on 74 crystals, 83 quadrupole couplings of various elements lay typically 10% from the measured ones, and within 25% four times in five, though small ones can be far off."}, "notes": ["The gradients are for atoms at rest. Vzz is the tensor's principal value of largest size. A coupling is the size of eQVzz/h, for the isotope's tabulated quadrupole moment Q (Stone, IAEA, INDC(NDS)-0833, 2021)."], "caution": "Some of these results are doubtful; see the notes after them.", "structure": {"cell": {"a": 9.771, "c": 4.052}, "sites": [["Ca", "8h", 0.226, 0.42, 0], ["Mg", "2a", 0, 0, 0]], "relaxed_in": "r²SCAN", "starting_structure": "a calculated one from the Alexandria database"}, "values": {"sites": {"Ca": {"Vzz_1e21_V_per_m2": -0.48, "asymmetry": 0.64, "isotope": "43Ca", "quadrupole_coupling_size_MHz": 0.471, "highest_NQR_line_MHz": 0.096}, "Mg": {"Vzz_1e21_V_per_m2": -0.1, "asymmetry": 0.0, "Vzz_axis": "along c", "isotope": "25Mg", "quadrupole_coupling_size_MHz": 0.492, "highest_NQR_line_MHz": 0.148}}}, "ground_state": {"method": "r²SCAN", "program": "dft", "energy_above_hull_meV_per_atom": 25, "magnetic_order": "none"}, "notes_on_the_results": {"notes": ["At Ca, a coarser mesh of k-points may change the gradient by up to a quarter, or by 0.04 × 10²¹ V/m² where it is small.", "The remaining notes are on the crystal's structure and ground state.", "The crystal's relaxation moved far from the starting structure."]}, "run_times": {"this_property": ["r²SCAN single point with electric field gradients (5 atoms, 2,187 k-points): 13 s on 16 vCPUs (Intel Xeon).", "r²SCAN single point with electric field gradients (5 atoms, 1,029 k-points): 8 s on 4 vCPUs (AMD EPYC).", "Together these used 4.0 vCPU-minutes."]}}